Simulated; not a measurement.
{"material": "P2₁3 RhSi(100) on P-6m2 TaN(10-10)", "family": "joints between two conductors", "design": {"substrate": "TaN P-6m2", "film": "RhSi", "fit": 1}, "method": "One abrupt interface between two stoichiometric slabs in vacuum, at 0 K, with the film strained to the substrate. Indices are on the axes of each space group's standard setting. Each crystal was relaxed beforehand in r²SCAN+rVV10 in VASP. The learned potential PET-MAD ranked its faces and endings, and with D3 chose the arrangement, and but for magnetic metals and some other magnets set the film's thinning and inner displacements and each slab's far face, which DFT holds as they are. r²SCAN+rVV10 in our DFT code (PAW, 480 eV, dipole correction) relaxed up to 6 Å on each side of the interface, and the same atoms of each slab alone, for up to three pairs of endings. The values are those of the pair with the highest work of separation less the cost of its two cuts, which is the potential's less what the bare slabs gain in DFT.", "check_against_measurements": {"summary": "The works were compared with published values for 30 pairs. The 6 pairs of solid elements, whose values rest on estimated surface energies, were 0.27 J/m² off (root mean square), but the 24 of a metal on a carbide, nitride or boride, mostly measured as liquid drops and then raised by 28% (the median by which the solid metals' calculated surface energies exceed their liquids' measured surface tensions), were 1.3 J/m² too high on average, and their differences hardly beat predicting none (1.15 against 1.26 J/m²). The work functions of 41 faces, nearly all of elements, were 0.31 eV off, and 0.11 eV too low on average. Works between other compounds, and the distance, are unchecked. About a fifth of the library was added after this comparison: most of its magnets, ordered alloys and semimetals, every crystal of over 24 atoms, and those with Pr, Nd or a noble gas.", "properties": {"work of separation": {"bar": "missed, with an error in a change of 1.18 J/m², against a bar of 0.45 and 1.44 for predicting no change", "least_change_taken_as_resolved": "1.45 J/m²"}, "contact potential": {"bar": "missed, with an error in a change of 0.41 eV, against a bar of 0.30 and 0.82 for predicting no change", "least_change_taken_as_resolved": "0.45 eV"}}}, "warnings": ["Nothing tests how far the two crystals would react in time, or whether this interface could be grown. Other faces, endings or oxygen contents can give very different values."], "substrate": {"formula": "TaN", "space_group": "P-6m2", "lattice_lengths_A": [2.931, 2.931, 2.881], "face": "(10-10)", "cells_in_the_ending": 1, "outer_planes_before_relaxing": "N, Ta at 0.8 Å, N at 2.5 Å", "on_the_relaxed_bare_face": "each element's outermost atom lies at a depth of 0.0 Å for N and 0.6 Å for Ta", "bare_work_function_eV": 5.44}, "film": {"formula": "RhSi", "space_group": "P2_13", "lattice_lengths_A": [4.678, 4.678, 4.678], "face": "(100)", "cells_in_the_ending": 1, "outer_planes_before_relaxing": "RhSi, RhSi at 0.9 Å, RhSi at 2.3 Å", "on_the_relaxed_bare_face": "each element's outermost atom lies at a depth of 0.0 Å for Rh and 0.0 Å for Si", "note": "The lattice lengths are the unstrained crystal's, and the bare levels the strained film's.", "bare_work_function_eV": 4.61}, "fit": "2 cells of RhSi(100) on 5 of TaN(10-10), with [01-1] along [1-21-6], in 42.2 Å² and 90 atoms; the film is strained by −0.9% and −2.6% in the plane and +2.5% along its normal", "values": {"work_of_separation_J_per_m2": 1.66, "shortest_distance_across_A": 1.86, "contact_potential_eV": -0.83}, "standard_errors": {}, "definitions": {"work_of_separation_J_per_m2": "The energy to part the interface into two relaxed slabs, with the film still strained.", "shortest_distance_across_A": "The shortest distance between an atom of the substrate and one of the film.", "contact_potential_eV": "The film's work function less the substrate's, on the bare faces that join."}, "search": ["the learned potential PET-MAD, with D3's dispersion, relaxed 32 placings, and has a work of separation of 1.70 J/m² for this one", "TaN ends, before relaxing and in one cell of its face, in N, Ta at 0.8 Å, N at 2.5 Å", "RhSi ends, before relaxing and in one cell of its face, in RhSi, RhSi at 0.9 Å, RhSi at 2.3 Å", "RhSi is chiral, and the search may have laid it in either hand"], "other_endings": [], "bonding": "shortest distance across 1.86 Å (Si–N, the film's atom first); contacts within 1.17 times their covalent radii and 0.7 Å of both atoms' shortest: Si–N 4.7 per nm² at 1.86–1.89 Å, Rh–N 7.1 per nm² at 2.15–2.43 Å, Rh–Ta 2.4 per nm² at 2.81 Å", "structure": {"cell_A": [[-5.762, 2.93, 0.0], [-2.881, -5.861, 0.0], [0.0, 0.0, 38.4]], "symbols": "Ta N Ta N Ta N Ta N Ta N Ta N Ta N Ta N Ta N Ta N Ta N Ta N Ta N Ta N Ta N Ta N Ta N Ta N Ta N Ta N Ta N Ta N Ta N Ta N Ta N Rh Si Si Rh Rh Si Si Rh Rh Si Si Rh Rh Si Si Rh Rh Si Si Rh Rh Si Si Rh Rh Si Si Rh Rh Si Si Rh Rh Si Si Rh Rh Si Si Rh", "substrate_atoms": 50, "positions_from_the_learned_potential_A": [[-5.76, 0.0, 7.66], [-4.32, -1.46, 8.49], [-5.76, -1.46, 10.18], [-4.32, -2.93, 11.03], [-5.76, -0.0, 12.71], [-4.32, -1.47, 13.56], [-5.76, -1.46, 15.25], [-4.31, -2.93, 16.05], [-5.73, -2.94, 17.76], [-4.31, -1.49, 18.46], [-2.88, -5.86, 7.66], [-4.32, 1.47, 8.49], [-5.76, 1.47, 10.18], [-4.32, -0.0, 11.03], [-5.76, 2.93, 12.71], [-4.32, 1.47, 13.56], [-5.76, 1.46, 15.27], [-4.33, 0.0, 16.1], [-5.76, 0.0, 17.83], [-4.38, 1.47, 18.52], [-2.88, 0.0, 7.66], [-1.44, -1.46, 8.49], [-2.88, -1.46, 10.18], [-1.44, -2.93, 11.03], [-2.88, -0.0, 12.71], [-1.44, -1.47, 13.56], [-2.88, -1.46, 15.25], [-7.19, -0.0, 16.1], [-2.89, -2.94, 17.79], [-1.54, -1.43, 18.55], [-5.76, -2.93, 7.66], [-4.32, -4.39, 8.49], [-5.76, -4.4, 10.18], [-1.44, -0.0, 11.03], [-5.76, -2.93, 12.71], [-4.32, -4.4, 13.56], [-2.88, 1.46, 15.25], [-1.45, 0.0, 16.09], [-2.9, 0.05, 17.83], [-4.3, -4.36, 18.48], [-2.88, -2.93, 7.66], [-7.2, -1.46, 8.49], [-2.88, -4.4, 10.18], [-7.2, -2.93, 11.03], [-2.88, -2.93, 12.71], [-7.2, -1.47, 13.56], [-2.88, -4.4, 15.25], [-7.21, -2.93, 16.08], [-2.89, -5.85, 17.85], [-7.13, -1.53, 18.58], [-2.8, 0.96, 30.73], [-3.29, -4.95, 30.74], [-2.06, -1.19, 30.07], [-3.98, -2.72, 29.9], [-3.86, -0.28, 28.43], [-4.87, -4.58, 28.48], [-4.59, 1.91, 27.6], [-1.25, -0.91, 27.55], [-2.8, 1.01, 26.1], [-3.23, -4.95, 26.08], [-2.06, -1.19, 25.22], [-3.99, -2.77, 25.18], [-3.84, -0.29, 23.74], [-4.87, -4.58, 23.66], [-4.53, 1.91, 22.84], [-1.17, -0.89, 22.84], [-2.71, 0.84, 21.32], [-3.24, -4.92, 21.35], [-1.95, -1.27, 20.33], [-4.26, -2.65, 20.25], [-7.12, -0.5, 30.73], [-4.73, -0.55, 30.74], [-6.38, -2.66, 30.07], [-5.42, 1.67, 29.9], [-2.42, -4.68, 28.43], [-6.31, -0.19, 28.48], [-3.15, -2.48, 27.6], [-5.57, -2.38, 27.55], [-7.12, -0.46, 26.1], [-4.67, -0.55, 26.08], [-6.39, -2.66, 25.23], [-5.4, 1.62, 25.19], [-2.4, -4.69, 23.79], [-6.3, -0.18, 23.73], [-3.21, -2.46, 22.89], [-5.58, -2.37, 22.77], [-7.28, -0.33, 21.49], [-4.68, -0.57, 21.32], [-6.7, -2.22, 20.26], [-5.22, 1.7, 20.51]], "relaxed_positions_A": [[-5.76, 0.0, 7.66], [-4.32, -1.46, 8.49], [-5.76, -1.46, 10.18], [-4.32, -2.93, 11.03], [-5.76, 0.0, 12.71], [-4.32, -1.47, 13.56], [-5.76, -1.46, 15.25], [-4.32, -2.93, 16.07], [-5.74, -2.94, 17.75], [-4.32, -1.49, 18.42], [-2.88, -5.86, 7.66], [-4.32, 1.47, 8.49], [-5.76, 1.47, 10.18], [-4.32, -0.0, 11.03], [-5.76, 2.93, 12.71], [-4.32, 1.47, 13.56], [-5.77, 1.46, 15.26], [-4.33, 0.0, 16.11], [-5.76, 0.0, 17.83], [-4.39, 1.47, 18.48], [-2.88, 0.0, 7.66], [-1.44, -1.46, 8.49], [-2.88, -1.46, 10.18], [-1.44, -2.93, 11.03], [-2.88, 0.0, 12.71], [-1.44, -1.47, 13.56], [-2.88, -1.46, 15.25], [-7.19, -0.0, 16.12], [-2.9, -2.94, 17.79], [-1.54, -1.41, 18.52], [-5.76, -2.93, 7.66], [-4.32, -4.39, 8.49], [-5.76, -4.4, 10.18], [-1.44, -0.0, 11.03], [-5.76, -2.93, 12.71], [-4.32, -4.4, 13.56], [-2.89, 1.46, 15.24], [-1.45, 0.0, 16.11], [-2.9, 0.04, 17.82], [-4.31, -4.36, 18.44], [-2.88, -2.93, 7.66], [-7.2, -1.46, 8.49], [-2.88, -4.4, 10.18], [-7.2, -2.93, 11.03], [-2.88, -2.93, 12.71], [-7.2, -1.47, 13.56], [-2.88, -4.4, 15.25], [-7.22, -2.93, 16.09], [-2.89, -5.85, 17.83], [-7.14, -1.54, 18.56], [-2.74, 0.96, 30.76], [-3.23, -4.95, 30.78], [-2.0, -1.19, 30.1], [-3.92, -2.72, 29.94], [-3.8, -0.28, 28.46], [-4.81, -4.58, 28.51], [-4.53, 1.92, 27.64], [-1.19, -0.91, 27.59], [-2.74, 1.01, 26.14], [-3.17, -4.95, 26.12], [-1.99, -1.19, 25.25], [-3.93, -2.77, 25.23], [-3.79, -0.3, 23.77], [-4.81, -4.59, 23.7], [-4.48, 1.92, 22.85], [-1.1, -0.88, 22.84], [-2.7, 0.84, 21.38], [-3.23, -4.88, 21.29], [-1.89, -1.23, 20.34], [-4.31, -2.69, 20.2], [-7.06, -0.5, 30.76], [-4.67, -0.55, 30.78], [-6.32, -2.66, 30.1], [-5.36, 1.67, 29.94], [-2.36, -4.68, 28.46], [-6.25, -0.19, 28.51], [-3.09, -2.48, 27.64], [-5.51, -2.38, 27.59], [-7.06, -0.46, 26.14], [-4.61, -0.55, 26.12], [-6.33, -2.66, 25.25], [-5.34, 1.62, 25.22], [-2.35, -4.69, 23.81], [-6.25, -0.19, 23.73], [-3.15, -2.47, 22.94], [-5.52, -2.38, 22.8], [-7.26, -0.3, 21.49], [-4.65, -0.58, 21.31], [-6.71, -2.22, 20.27], [-5.2, 1.69, 20.49]], "largest_force_eV_per_A": 0.043}, "run_times": ["structure search with the learned potential PET-MAD and D3 (90 atoms): 108 s on 16 vCPUs (AMD EPYC).", "r²SCAN+rVV10 relaxation of a slab in our DFT code, 3 runs (40 to 90 atoms): 40 to 505 s each on 16 vCPUs (AMD EPYC, Intel Xeon).", "r²SCAN+rVV10 single point of a slab in our DFT code, 3 runs (40 to 90 atoms): 41 to 150 s each on 16 vCPUs (AMD EPYC)."]}